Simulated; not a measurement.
{"formula": "La2IrO5", "space_group": "I4/m", "property": "orbital make-up of the electronic states", "method": {"name": "r²SCAN, with Löwdin's projections of the states", "program": "our DFT code", "known_error": "In our tests on 61 crystals, our DFT code and VASP agreed within 0.05 eV on a centre and 1 point on a share nine times in ten, but another choice of orbitals often changes a share by 10 to 60% of itself, and typically moves a centre by 0.1 eV, or by 0.3 for an early metal's d and 0.7 for a metal's p."}, "notes": ["Our DFT code projects the states on free atoms' orbitals, made orthogonal by Löwdin's method, and our own script averages over energy, so counts and shares are approximate.", "A shell's centre is the mean energy of the middle 80% of its filled states, over all its element's atoms, and its marks are the means around their 10% and 90% points. Its count includes its share of the bonds, so a formally empty shell has one too.", "What a shell has below the lowest energy that is counted, as in the 2s bands of N, O and F, is left out, so its count can be short.", "Energies are from the valence-band top, and states are counted down to −12 eV. A shell may have gaps between its marks, so its centre is a mean and needn't be a level. Weight in a distant band can pull a mark far out, and the centre too.", "The shares of the highest filled and the lowest empty state are means over any states that are degenerate with them. Those within 0.3 eV can differ, since a flatter band nearby can outweigh that state.", "The rest of the states lies in shells that aren't named, such as most elements' outer s, or in no orbital, as between the atoms. Most metals' empty p shells aren't projected on, so their neighbours' counts and shares take in part of that weight.", "The d shell of La is wide enough to take in part of the neighbours' states, so its weight in the filled states can be too high.", "The f shell of La is empty in the free atom, so its count is mixed in from other states, and its weight in the filled states depends much on the projection.", "These states are calculated without spin–orbit coupling, which would split Ir 5d, and could mix or swap the make-up of the band edges.", "The remaining notes are on the crystal's structure and ground state.", "The ground state's band edges weren't searched for again with spin–orbit coupling, so its gap with that may be too wide. The ground state's two gaps alone don't show whether spin–orbit coupling has inverted the bands.", "The magnetic orders were compared without spin–orbit coupling, which is strong on Ir, and can change which is lowest.", "r²SCAN can choose the wrong magnetic order, or give one to a crystal that really has none."], "caution": "The crystal's structure or ground state is in some doubt; see the notes after the results.", "values": {"filled_shells": {"La 5d": {"electrons_per_atom": 1.1, "centre_eV": -3.43, "lower_mark_eV": -5.8, "upper_mark_eV": -1.7}, "La 4f": {"electrons_per_atom": 0.2, "centre_eV": -2.33, "lower_mark_eV": -4.5, "upper_mark_eV": -1.0}, "Ir 5d": {"electrons_per_atom": 6.6, "centre_eV": -4.18, "lower_mark_eV": -6.4, "upper_mark_eV": -0.5}, "O 2p": {"electrons_per_atom": 4.8, "centre_eV": -3.11, "lower_mark_eV": -5.8, "upper_mark_eV": -1.4}}, "shares_within_0.3_eV_of_the_valence_band_top_percent": {"O 2p": 49, "Ir 5d": 44, "La 5d": 3, "La 4f": 1, "the rest": 2}, "shares_within_0.3_eV_of_the_conduction_band_bottom_percent": {"Ir 5d": 51, "O 2p": 40, "La 5d": 3, "La 4f": 2, "the rest": 4}, "shares_of_the_highest_filled_state_percent": {"O 2p": 52, "Ir 5d": 42, "La 5d": 2, "La 4f": 2, "the rest": 2}, "shares_of_the_lowest_empty_state_percent": {"Ir 5d": 47, "O 2p": 45, "La 5d": 4, "La 4f": 1, "the rest": 2}}, "structure": {"cell": {"a": 9.074, "c": 5.841}, "sites": [["La", "8h", 0.1072, 0.3199, 0], ["Ir", "4e", 0, 0, 0.2658], ["O", "4d", 0, 0.5, 0.25], ["O", "16i", 0.0943, 0.8107, 0.2454]], "relaxed_in": "r²SCAN", "starting_structure": "a calculated one from the Open Quantum Materials Database"}, "ground_state": {"method": "r²SCAN", "program": "our DFT code", "energy_above_hull_meV_per_atom": 28, "magnetic_order": "antiferromagnetic", "kind_of_order_is_decided_in_this_method": false}, "notes_on_the_results": {"notes": ["The remaining notes are on the crystal's structure and ground state.", "The magnetic order is undecided, since the states that were compared may fill their orbitals differently.", "A distortion to a lower symmetry strains the crystal by up to 1.3% and shifts atoms by up to 0.04 Å, which is averaged out in the structure that is given.", "Without a U, the gap in r²SCAN of a compound with moments on an open d shell can be several times too narrow."]}, "run_times": {"this_property": ["Our DFT code, r²SCAN single point with density of states (32 atoms, 75 k-points, 486-point k-mesh for the density of states, spin-polarised): 14 min on 16 vCPUs (AMD EPYC)."]}}